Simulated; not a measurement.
{"formula": "Mn3(P2O7)2", "space_group": "P-1", "property": "lattice thermal conductivity", "of": {"temperature_K": 300}, "method": {"name": "harmonic phonons by finite displacements in r²SCAN+U", "program": "Our DFT code for the forces and phonopy 4.13 for the interpolation, with our own scripts for the force constants and sums", "known_error": "In our tests of r²SCAN, 11 of 136 crystals with a measured structure had an imaginary mode, and in 7 crystals whose lowest mode was at 20i to 73i cm⁻¹, VASP's lay within 9 cm⁻¹ of it."}, "notes": ["The electrons are smeared by 0.15 eV, which weakens any anomaly that comes from the Fermi surface.", "r²SCAN can invent an imaginary mode in a magnetic metal: in our test it gave a stable ferromagnet (hcp Co) a large one, in two programs.", "The k-points can move a metal's low modes far: in our tests a denser mesh raised one by half in one metal, and made a large imaginary one real in another.", "Wavevectors q are in the reciprocal axes of the conventional cell.", "The remaining notes are on the crystal's structure and ground state.", "In our tests on oxides, the gap in r²SCAN with a U missed measured ones by 0.5 eV on average, and was about as often too wide as too narrow.", "r²SCAN+U can choose the wrong magnetic order, or give one to a crystal that really has none."], "caution": "Some of these results are doubtful; see the notes after them.", "values": {"conductivity_W_per_m_K": null}, "structure": {"cell": {"a": 5.995, "b": 6.58, "c": 7.564, "alpha": 79.73, "beta": 73.62, "gamma": 74.79}, "sites": [["Mn", "1a", 0, 0, 0], ["Mn", "2i", 0.2467, 0.4675, 0.3378], ["P", "2i", 0.212, 0.6982, 0.6875], ["P", "2i", 0.3661, 0.3031, 0.9309], ["O", "2i", 0.061, 0.9019, 0.7644], ["O", "2i", 0.0811, 0.6141, 0.5734], ["O", "2i", 0.2161, 0.5353, 0.8713], ["O", "2i", 0.2458, 0.1468, 0.8872], ["O", "2i", 0.3367, 0.2964, 0.1358], ["O", "2i", 0.3771, 0.7165, 0.18], ["O", "2i", 0.46, 0.7008, 0.5747]], "relaxed_in": "r²SCAN+U (U = 1.7 eV on Mn)", "starting_structure": "a calculated one from the Materials Project"}, "ground_state": {"method": "r²SCAN+U", "program": "our DFT code", "energy_above_hull_meV_per_atom": 60, "magnetic_order": "ferromagnetic", "kind_of_order_is_decided_in_this_method": false}, "notes_on_the_results": {"notes": ["No conductivity was calculated, since the Boltzmann equation needs every phonon to be real.", "The imaginary modes weren't calculated again with more k-points, although too few can make one where the bands are steep.", "There are imaginary modes at 3 of the 8 wavevectors that were calculated. The lowest calculated mode is 98i cm⁻¹ at q = (1/2, 1/2, 1/2). It has 69% of its kinetic energy on O, 18% on Mn and 12% on P. O moves furthest. So the crystal, as calculated, would distort at 0 K, unless zero-point motion prevents it. Heat can make such a structure stable, which harmonic phonons can't show.", "The remaining notes are on the crystal's structure and ground state.", "Another structure of this formula, one from the Materials Project in space group P2_1/c, lies 36 meV per atom below the crystal.", "The magnetic order is undecided, since the lowest states are too close to rank with confidence.", "The gap depends on the order: in r²SCAN+U and on the same k-points, another state, with opposed spins and no net moment, has a gap of 0.27 eV."]}, "run_times": {"this_property": ["Our DFT code, r²SCAN+U single point, 298 runs (spin-polarised): from 36 s (21 atoms, 192 k-points) to 4.9 min (42 atoms, 96 k-points) on 16 vCPUs, summing to 12 h.", "phonopy, phonon spectrum and thermal properties from given force constants (21 atoms): 3 s on 4 vCPUs (AMD EPYC).", "phonopy, phonon density of states from given force constants (21 atoms): 3 s on 4 vCPUs (AMD EPYC).", "Together these used 198 vCPU-hours."]}}